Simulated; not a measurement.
{"material": "amorphous SiO₂/largely crystalline HfO₂ with an oxide layer of 50% Ba and 50% Rb", "family": "dipole layers between amorphous silica and largely crystalline hafnia", "design": {"dopant": "Ba", "codopant": "Rb", "share": 50}, "added_cations_1e14_per_cm2": {"Ba": 3.63, "Rb": 3.63}, "method": "Learned potentials made this structure. NEP89 quenched the two films, and PET-MAD relaxed them, and then, with every mass set to 25 u, melted the middle of the stack at 5000 K, held it at 3200 K for 4.5 ps, cooled it to 1400 K in 9 ps and then to 100 K, and relaxed it. r²SCAN at 500 eV (PAW, Γ point, dipole correction) then relaxed it for up to 12 steps, towards 0.12 eV/Å. Atoms tagged 0 stayed where the potentials put them, and those tagged 2 moved as one body. The undoped stacks' and crystalline oxides' values were calculated beforehand in the DFT code, with the same PAW files. A threshold shift is the vacuum step of a blank, which is the same stack with a layer of HfO₂, less this stack's.", "check_against_measurements": "This method missed its check: for six elements, differences between mean shifts were 0.32 V off, where 0.25 was allowed and predicting no change gives 0.44. That supports a large change's direction, and not its size. The other quantities are unchecked. No measured shift was compared for Ba. No measured shift was compared for Rb.", "limits": "There is no silicon channel, gate metal or fixed charge, and the layer was put at the interface by hand. The potentials have no explicit long-range electrostatics. PET-MAD's energies favour large dipoles more than r²SCAN's do, so it probably exaggerates differences between layers. The slab's free faces can set its gap. The melt's height is fixed by an assumed volume for each oxide, which the added thickness mostly repeats.", "note": "This is one small glass. Its step scatters from glass to glass by 0.6 to 1.2 V, depending on the layer, so only the mean of many is a prediction. A state's shares are as the DFT code divides it among the atoms, and another division would give other shares.", "zero_of_the_shifts": "The blank only adds HfO₂ to HfO₂, which should shift nothing, yet its vacuum step lies 0.26 ± 0.05 V from that of the stack with no layer, for an unknown cause. So the zero of these shifts is unsure by about that much, and those from the blank were mostly more negative than the measured ones.", "threshold_shift_of_all_cells_V": {"mean": -1.64, "standard_error": 0.106, "cells": 126, "mean_from_the_stack_with_no_layer": -1.378}, "r2SCAN": {"vacuum_step_hafnia_less_silica_eV": 2.08, "slab_gap_eV": 1.847, "highest_filled_state_shares": {"O": 0.95, "Si": 0.0, "Hf": 0.05, "Ba": 0.0, "Rb": 0.0}, "lowest_empty_state_shares": {"O": 0.69, "Si": 0.24, "Hf": 0.0, "Ba": 0.01, "Rb": 0.06}, "threshold_shift_V": -3.755, "largest_force_left_eV_per_angstrom": 0.46, "dopants": {"Ba": {"effective_coordination_number": 5.51, "oxygen_bond_angstrom": 2.688, "share_of_its_oxygens_on_Si": 0.43, "share_of_its_oxygens_on_Hf": 0.76}, "Rb": {"effective_coordination_number": 4.88, "oxygen_bond_angstrom": 2.87, "share_of_its_oxygens_on_Si": 0.65, "share_of_its_oxygens_on_Hf": 0.47}}, "Si_O_Si_bridges": 44, "oxygens_on_one_Si": 8, "O_O_bonds": 0}, "structure_from_the_learned_potentials": {"cell_angstrom": [10.5, 10.5, 30.0], "elements": "O O O Si O O O Si Si Si O O O O Si O O O O O O O O O O Si Si O O O Si Si O Si O O Si O O O Si Si Si O Si O O Si O O O O O O O O Si O Si O O Si Si O Si O Si Si O Si O O O Hf O O Hf O O Hf O O O Hf O O Hf Hf Hf O O Hf Hf O O O Hf Hf O O O O O O O Hf O Hf Hf Hf O O O O O O O Hf O O Hf O O Hf O Hf O O O Hf Hf O Hf O O O O O O O O Hf Hf O O Ba O O Ba Rb O Rb O Rb O Ba Ba Rb", "tags": "10011101101011011000001010011010111000100000101001110010001011000011011122122111111212222111221121222212211112121222111122112111111121211222212111111111111111", "positions_angstrom": [[9.297, 3.776, 16.063], [8.244, 7.063, 5.279], [1.873, 1.411, 7.098], [2.168, 4.048, 14.44], [4.715, 9.936, 10.95], [2.754, 5.912, 9.962], [1.326, 9.439, 7.367], [6.715, 5.365, 10.897], [10.142, 2.808, 9.677], [7.905, 9.722, 8.574], [6.742, 1.123, 11.534], [9.821, 8.393, 6.557], [5.245, 5.547, 10.306], [3.242, 2.929, 14.655], [4.308, 3.884, 6.487], [2.868, 1.202, 11.365], [6.894, 6.371, 12.164], [9.495, 9.501, 8.904], [7.973, 9.884, 5.364], [5.726, 4.216, 5.764], [7.394, 2.097, 5.631], [3.8, 10.243, 7.592], [0.686, 3.545, 13.872], [7.485, 3.846, 7.68], [7.611, 5.86, 9.632], [7.238, 3.66, 6.068], [0.405, 1.994, 6.847], [1.218, 2.737, 10.121], [2.798, 5.353, 13.606], [1.698, 5.361, 7.834], [6.211, 7.58, 13.118], [2.68, 9.256, 8.215], [3.585, 3.669, 10.665], [3.11, 10.075, 11.165], [9.096, 2.059, 10.677], [7.784, 0.582, 7.693], [1.443, 4.853, 6.303], [3.001, 4.612, 5.793], [1.402, 4.713, 15.798], [8.394, 4.509, 5.289], [8.338, 4.94, 8.538], [3.43, 1.327, 7.488], [1.965, 6.646, 8.773], [0.536, 7.417, 8.83], [6.282, 10.095, 11.249], [4.382, 4.26, 8.091], [9.55, 4.299, 9.487], [0.031, 8.687, 7.96], [7.431, 8.528, 7.536], [2.358, 9.679, 9.751], [2.413, 9.4, 12.383], [8.346, 2.417, 13.213], [0.649, 3.451, 6.211], [0.347, 5.81, 5.5], [7.125, 9.626, 9.949], [4.195, 2.248, 6.4], [9.213, 5.822, 5.815], [9.158, 5.789, 7.442], [7.827, 2.365, 11.746], [9.852, 1.128, 5.967], [6.61, 9.043, 12.456], [2.823, 2.334, 10.233], [8.248, 0.815, 6.14], [3.086, 7.684, 8.154], [8.273, 8.459, 6.12], [10.147, 2.132, 8.243], [3.515, 6.722, 14.182], [3.998, 4.834, 9.621], [3.798, 1.894, 8.96], [10.373, 4.471, 15.093], [2.419, 7.767, 14.739], [4.596, 7.302, 13.084], [9.34, 1.018, 22.445], [5.416, 9.855, 23.146], [6.403, 4.431, 19.132], [4.143, 2.712, 24.344], [5.616, 6.175, 22.833], [4.476, 7.231, 17.976], [9.67, 7.916, 22.054], [7.566, 6.09, 19.82], [6.723, 7.703, 18.826], [9.335, 2.208, 18.254], [4.845, 9.159, 16.144], [3.036, 7.738, 24.09], [10.144, 9.637, 18.086], [1.248, 4.388, 22.651], [5.51, 2.642, 22.803], [7.97, 0.975, 23.982], [0.578, 6.384, 22.633], [5.778, 9.396, 21.074], [8.254, 0.077, 19.97], [6.334, 0.723, 20.271], [2.796, 4.391, 23.953], [3.597, 9.693, 24.539], [9.195, 3.937, 22.244], [7.452, 6.729, 21.729], [0.178, 2.586, 22.91], [6.09, 7.472, 16.639], [6.215, 8.124, 23.635], [7.064, 5.963, 24.331], [4.002, 4.295, 22.308], [6.53, 4.361, 22.426], [6.83, 5.592, 16.731], [8.93, 9.496, 23.944], [1.342, 8.333, 23.181], [4.731, 4.31, 20.297], [6.744, 1.727, 18.529], [2.981, 7.88, 16.746], [10.373, 1.02, 19.47], [8.191, 7.597, 23.505], [7.389, 9.412, 16.895], [9.339, 2.645, 24.463], [5.122, 10.255, 18.833], [1.665, 2.721, 24.516], [1.766, 6.146, 24.394], [1.32, 0.729, 22.975], [2.875, 8.896, 19.3], [8.363, 9.103, 18.667], [0.405, 2.289, 20.815], [5.202, 6.291, 20.606], [10.427, 9.825, 22.382], [4.069, 7.765, 22.432], [8.842, 4.861, 18.888], [7.893, 3.467, 17.803], [6.354, 0.032, 24.721], [6.038, 0.609, 17.004], [5.351, 2.423, 20.712], [0.512, 9.785, 20.485], [1.408, 7.155, 17.699], [4.719, 8.143, 19.875], [3.062, 0.208, 18.181], [1.626, 1.408, 18.57], [8.102, 4.289, 23.829], [4.32, 6.405, 15.578], [6.633, 0.914, 22.417], [1.188, 6.582, 20.661], [4.164, 1.298, 16.886], [6.864, 2.728, 24.312], [9.494, 6.021, 23.841], [4.02, 0.916, 22.468], [4.221, 6.003, 24.352], [0.775, 8.03, 19.402], [2.895, 1.111, 24.114], [9.254, 7.426, 19.303], [3.385, 4.163, 19.005], [7.283, 4.542, 14.418], [7.103, 3.83, 11.317], [6.802, 7.436, 14.585], [0.845, 4.311, 19.263], [0.424, 5.65, 11.863], [2.234, 9.755, 16.681], [9.994, 7.875, 15.737], [6.772, 2.292, 16.127], [10.297, 10.186, 11.612], [9.678, 5.663, 14.308], [4.494, 3.973, 16.813], [3.345, 0.203, 14.512], [9.476, 1.111, 15.586]]}, "structure_after_r2SCAN": {"cell_angstrom": [10.5, 10.5, 30.0], "elements": "O O O Si O O O Si Si Si O O O O Si O O O O O O O O O O Si Si O O O Si Si O Si O O Si O O O Si Si Si O Si O O Si O O O O O O O O Si O Si O O Si Si O Si O Si Si O Si O O O Hf O O Hf O O Hf O O O Hf O O Hf Hf Hf O O Hf Hf O O O Hf Hf O O O O O O O Hf O Hf Hf Hf O O O O O O O Hf O O Hf O O Hf O Hf O O O Hf Hf O Hf O O O O O O O O Hf Hf O O Ba O O Ba Rb O Rb O Rb O Ba Ba Rb", "tags": "10011101101011011000001010011010111000100000101001110010001011000011011122122111111212222111221121222212211112121222111122112111111121211222212111111111111111", "positions_angstrom": [[10.026, 3.262, 16.197], [8.244, 7.063, 5.279], [1.873, 1.411, 7.098], [2.846, 3.651, 14.591], [4.748, 9.926, 11.15], [2.776, 5.906, 9.945], [1.326, 9.439, 7.367], [6.745, 5.313, 10.867], [10.142, 2.809, 9.678], [7.905, 9.722, 8.574], [6.794, 1.058, 11.57], [9.821, 8.393, 6.557], [5.238, 5.552, 10.371], [3.87, 2.478, 14.771], [4.308, 3.884, 6.487], [2.846, 1.183, 11.362], [7.106, 6.238, 12.14], [9.495, 9.501, 8.904], [7.973, 9.884, 5.364], [5.726, 4.216, 5.764], [7.394, 2.097, 5.631], [3.8, 10.243, 7.592], [1.334, 3.222, 13.985], [7.485, 3.846, 7.68], [7.559, 5.865, 9.569], [7.238, 3.66, 6.068], [0.405, 1.994, 6.847], [1.217, 2.741, 10.128], [3.473, 5.013, 13.852], [1.698, 5.361, 7.834], [6.578, 7.462, 13.154], [2.68, 9.256, 8.215], [3.586, 3.657, 10.667], [3.123, 10.046, 11.254], [9.11, 2.018, 10.643], [7.784, 0.582, 7.693], [1.443, 4.853, 6.303], [3.001, 4.612, 5.793], [2.097, 4.215, 15.995], [8.394, 4.509, 5.289], [8.338, 4.94, 8.538], [3.43, 1.327, 7.488], [1.965, 6.646, 8.773], [0.536, 7.417, 8.83], [6.34, 10.028, 11.285], [4.382, 4.26, 8.091], [9.538, 4.296, 9.488], [0.031, 8.687, 7.96], [7.431, 8.528, 7.536], [2.467, 9.622, 9.788], [2.49, 9.4, 12.529], [8.382, 2.514, 13.108], [0.649, 3.451, 6.211], [0.347, 5.81, 5.5], [7.029, 9.619, 9.885], [4.195, 2.248, 6.4], [9.213, 5.822, 5.815], [9.158, 5.789, 7.442], [7.81, 2.352, 11.665], [9.852, 1.128, 5.967], [6.772, 8.946, 12.436], [2.822, 2.316, 10.24], [8.248, 0.815, 6.14], [3.086, 7.684, 8.154], [8.273, 8.459, 6.12], [10.147, 2.132, 8.243], [4.091, 6.432, 14.45], [4.022, 4.828, 9.636], [3.798, 1.894, 8.96], [11.064, 4.076, 15.294], [2.976, 7.426, 15.04], [4.972, 7.177, 13.282], [10.352, 0.587, 22.646], [6.429, 9.423, 23.347], [7.233, 4.013, 19.18], [5.155, 2.281, 24.545], [6.628, 5.744, 23.034], [5.377, 6.998, 18.087], [10.677, 7.492, 22.221], [8.41, 5.74, 19.94], [7.562, 7.442, 19.077], [10.311, 1.877, 18.581], [5.723, 9.076, 16.245], [4.048, 7.306, 24.291], [11.02, 9.281, 18.318], [2.26, 3.957, 22.852], [6.522, 2.211, 23.004], [8.982, 0.544, 24.183], [1.591, 5.953, 22.834], [6.678, 8.992, 21.254], [9.2, -0.36, 20.261], [7.251, 0.304, 20.478], [3.808, 3.96, 24.154], [4.609, 9.261, 24.74], [10.202, 3.494, 22.44], [8.428, 6.3, 21.877], [1.19, 2.155, 23.111], [6.911, 7.366, 16.742], [7.228, 7.692, 23.836], [8.077, 5.531, 24.532], [5.014, 3.864, 22.509], [7.543, 3.929, 22.628], [7.72, 5.611, 16.81], [9.942, 9.065, 24.145], [2.354, 7.902, 23.382], [5.652, 3.883, 20.48], [7.791, 1.181, 18.711], [3.712, 7.544, 17.059], [11.211, 0.637, 19.862], [9.203, 7.166, 23.706], [8.231, 9.07, 17.058], [10.351, 2.214, 24.664], [5.966, 9.924, 19.035], [2.677, 2.29, 24.717], [2.779, 5.715, 24.596], [2.332, 0.298, 23.176], [3.729, 8.457, 19.368], [9.216, 8.78, 18.836], [1.472, 1.907, 21.053], [6.154, 5.874, 20.731], [11.44, 9.394, 22.583], [5.082, 7.334, 22.633], [9.672, 4.492, 19.004], [8.786, 2.979, 18.01], [7.366, -0.399, 24.922], [6.812, 0.307, 17.17], [6.339, 2.023, 20.892], [1.515, 9.395, 20.691], [2.179, 6.74, 17.917], [5.637, 7.747, 20.063], [3.92, -0.14, 18.432], [2.419, 0.984, 18.784], [9.114, 3.857, 24.03], [5.009, 6.17, 15.76], [7.645, 0.482, 22.618], [2.127, 6.165, 20.838], [4.951, 1.049, 17.17], [7.876, 2.296, 24.513], [10.507, 5.59, 24.042], [5.032, 0.484, 22.669], [5.233, 5.572, 24.554], [1.587, 7.622, 19.653], [3.908, 0.68, 24.315], [10.081, 7.078, 19.459], [4.257, 3.759, 19.234], [7.96, 4.515, 14.6], [7.062, 3.737, 11.119], [7.349, 7.318, 14.53], [1.692, 3.919, 19.528], [1.169, 6.108, 12.33], [3.107, 9.454, 16.877], [10.748, 7.604, 15.967], [7.442, 2.104, 16.446], [10.741, 11.54, 12.855], [10.403, 5.349, 14.625], [5.31, 3.698, 17.006], [4.179, -0.209, 14.634], [11.566, 0.893, 16.455]]}, "run_times": ["melt and quench of 2 cells with the learned potential PET-MAD, 64 runs (158 atoms): 2,030 to 7,822 s each on 4 vCPUs (AMD EPYC, Intel Xeon).", "r²SCAN relaxation, 126 runs (158 atoms): 132 to 1,208 s each on 16 vCPUs (AMD EPYC, Intel Xeon).", "HSE06 single point, 4 runs (158 atoms): 403 to 913 s each on 16 vCPUs (AMD EPYC, Intel Xeon)."]}